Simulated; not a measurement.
{"formula": "CsYCoSe3", "space_group": "Cmcm", "property": "refractive index and optical absorption", "method": {"name": "r²SCAN+rVV10 by independent particles, moved to HSE06's gap, without excitons, local fields, phonons or spin–orbit coupling", "program": "dft", "known_error": "We have no test on magnets, and in our tests on 54 other crystals with direct gaps over 1.2 eV, it missed the refractive index measured below the gap by 3% on average."}, "notes": ["HSE06 can open a false gap in a magnetic chalcogenide, pnictide or intermetallic compound of V, Cr, Fe, Co or Ni that is really a metal, or make a real gap far too wide: in one of our tests three times the measured one.", "The onsets share the error of HSE06's gap. In our tests on 44 magnetic insulators of 3d metals, HSE06 missed the measured gap, mostly an edge of absorption, by 0.7 eV on average, and was usually too wide.", "The remaining notes are on the crystal's structure and ground state.", "Without a U, the gap in r²SCAN+rVV10 of a compound with moments on an open d shell can be several times too narrow.", "r²SCAN+rVV10 can choose the wrong magnetic order, or give one to a crystal that really has none."], "caution": "Some of these results are doubtful; see the notes after them.", "values": {"refractive_index_at_long_wavelengths": 2.3, "electronic_permittivity": 5.27, "refractive_index_at_589_nm": 2.51, "refractive_index_at_589_nm_by_polarisation": {"along a": 2.59, "along b": 2.25, "along c": 2.68}, "birefringence_at_long_wavelengths": 0.243, "birefringence_at_589_nm": 0.436, "abbe_number": null, "onset_of_direct_absorption_at_1_per_μm_eV": 2.35, "onset_above_band_gap_eV": 0.13, "onset_of_direct_absorption_at_10_per_μm_eV": 2.59, "direct_absorption_at_589_nm_per_μm": 0, "efficiency_of_an_ideal_solar_cell_0.5_μm_thick_by_direct_absorption_percent": 14.3}, "structure": {"cell": {"a": 4.099, "b": 15.787, "c": 10.842}, "sites": [["Cs", "4c", 0, 0.2598, 0.25], ["Y", "4a", 0, 0, 0], ["Co", "4c", 0, 0.5355, 0.25], ["Se", "4c", 0, 0.9468, 0.25], ["Se", "8f", 0, 0.3819, 0.5633]], "relaxed_in": "r²SCAN+rVV10", "starting_structure": "a calculated one from the Alexandria database"}, "ground_state": {"method": "r²SCAN+rVV10", "program": "dft", "energy_above_hull_meV_per_atom": 0, "magnetic_order": "antiferromagnetic"}, "notes_on_the_results": {"notes": ["Every transition is moved up by 1.33 eV, which makes the least direct gap 2.35 eV, as in HSE06. The band gap in HSE06 is 2.22 eV, and without phonons nothing is absorbed between the two.", "The transition across r²SCAN+rVV10's least direct gap is weak: its Kane energy 2|p|²/m is 0.20 eV, as a mean over polarisations (0.59 along a, 0.00 along b and 0.00 along c). The first transition at that point whose mean Kane energy is 1 eV or more lies 2.59 eV higher.", "Some polarisation reaches 1 per μm at 2.35 eV, and at 3.02 eV all of them do, a spread of 0.67 eV. By axis, it is first reached at 2.35 eV along a, 3.02 eV along b and 2.47 eV along c.", "Up to 9 eV, the mean ε₂, smoothed by 0.1 eV, has peaks of 2.1 at 2.7 eV, 3.2 at 3.5 eV and 6.5 at 7.1 eV.", "The mean index rises by 0.3654 from 656 to 486 nm, for an Abbe number of 4.2, which doesn't count, since the crystal absorbs at or near those wavelengths.", "Sunlight (AM1.5G) offers 10.3 mA/cm² above the band gap of 2.22 eV, of which a film 500 nm thick on a mirror, with no reflection at its front, absorbs 8.1 by direct transitions. With only the radiative loss of a perfect absorber with that gap, a film's efficiency would be 14.3%. That is as uncertain as the absorption near the edge.", "The shift exceeds the gap that it corrects, so the strength of the absorption near the edge is uncertain. Where that absorption is strong, the index is uncertain too, even at long wavelengths. In a magnet one shift for all transitions is crude, and those within an ion's own shell, which colour many such crystals, are missing."]}, "run_times": {"this_property": ["HSE06 single point with band energies (24 atoms, 12 k-points, bands at 8 k-points, spin-polarised): 1.8 min on 32 vCPUs (AMD EPYC).", "r²SCAN+rVV10 single point with independent-particle optics (24 atoms, 60 k-points, 333 bands, k·p interpolation between the k-points, spin-polarised): 2.8 min on 16 vCPUs (AMD EPYC).", "r²SCAN+rVV10 single point with independent-particle optics (24 atoms, 60 k-points, 1 k-point for the optics, 78 empty bands, spin-polarised): 3.0 min on 16 vCPUs (AMD EPYC).", "Together these used 2.5 vCPU-hours."]}}